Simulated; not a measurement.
{"formula": "Y2Ta3Si4", "space_group": "P2_1/c", "property": "Bader charges", "method": {"name": "r²SCAN, with Bader's analysis of the density", "program": "our DFT code", "known_error": "In our tests on over 100 crystals, our DFT code's and VASP's mean charges of an element differed by 0.01 e in the median, and by about 0.3 e at most, in perchlorates, where our DFT code's match a calculation with all the electrons."}, "notes": ["Sites are numbered by element in the order of the structure's list, and are given only where an element's atoms differ by 0.05 e or more.", "A Bader charge is not an oxidation state: in a salt it's usually smaller, and in an alloy it also counts how the atoms share the space.", "Our own script averages the atoms' charges, and gives any maximum of the density on a bond between two like atoms of a non-metal or metalloid to those atoms.", "Electrons between the atoms, as in an electride, count as an atom's unless the density has a maximum there.", "The values leave out spin–orbit coupling."], "structure": {"cell": {"a": 7.006, "b": 7.021, "c": 6.865, "beta": 108.8}, "sites": [["Y", "4e", 0.3126, 0.1694, 0.4351], ["Ta", "2a", 0, 0, 0], ["Ta", "4e", 0.2432, 0.6762, 0.2523], ["Si", "4e", 0.0064, 0.1253, 0.6281], ["Si", "4e", 0.4159, 0.5367, 0.6317]], "relaxed_in": "r²SCAN", "starting_structure": "a calculated one from the Alexandria database"}, "values": {"mean_charges_e": {"Y": 1.55, "Ta": 0.76, "Si": -1.34}, "charges_of_unlike_sites_e": {"Si1": -1.29, "Si2": -1.39}, "mean_basin_volumes_Å3": {"Y": 14.6, "Ta": 16.7, "Si": 20.2}}, "ground_state": {"method": "r²SCAN", "program": "our DFT code", "energy_above_hull_meV_per_atom": 0, "magnetic_order": "none"}, "run_times": {"this_property": ["Our DFT code, r²SCAN single point with Bader charges (18 atoms, 280 k-points): 29 s on 16 vCPUs (AMD EPYC)."]}}